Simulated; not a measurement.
{"formula": "Si5O(PO4)6", "space_group": "R-3", "property": "pair of antisites", "of": {"defect": "O and P on each other's sites", "ends_as": "another defect, in which an exchanged atom lies far from the site that it was given", "charge": 0}, "method": {"name": "r²SCAN supercell, relaxed in a fixed cell", "program": "dft", "known_error": "It wasn't checked against measurement; in our tests larger cells changed it by up to 0.52 eV, and may change it by more where the two atoms aren't neighbours or leave their sites."}, "notes": ["Two nearby atoms of unlike elements, from among O and P, were exchanged in a supercell of 108 atoms that repeats every 9.3 Å, and all atoms were relaxed in the fixed cell.", "Only the neutral defect was calculated, though in a crystal with a gap a charged one may cost less.", "An element's sites are numbered in the order in which the structure lists them.", "The remaining notes are on the crystal's structure and ground state.", "The gap in r²SCAN is typically 20 to 30% too narrow, by our tests."], "caution": "Some of these results are doubtful; see the notes after them.", "values": {"energy_to_exchange_two_nearby_atoms_eV": 13.03}, "structure": {"cell": {"a": 7.868, "c": 24.196}, "sites": [["Si", "3a", 0, 0, 0], ["Si", "6c", 0, 0, 0.1799], ["Si", "6c", 0, 0, 0.4342], ["P", "18f", 0.0191, 0.2856, 0.9075], ["O", "3b", 0, 0, 0.5], ["O", "18f", 0.0206, 0.8188, 0.4101], ["O", "18f", 0.0647, 0.2092, 0.9593], ["O", "18f", 0.0804, 0.8742, 0.7783], ["O", "18f", 0.0828, 0.87, 0.1374]], "relaxed_in": "r²SCAN", "starting_structure": "a calculated one from the Materials Project"}, "ground_state": {"method": "r²SCAN", "program": "dft", "energy_above_hull_meV_per_atom": 0, "magnetic_order": "none"}, "notes_on_the_results": {"notes": ["The cheapest pair that stays exchanged is O3–P (3.58 Å), whose exchange takes 13.03 eV.", "The exchanged P ends 2.0 Å and the exchanged O ends 1.4 Å from the site that it was given, so the energy is that of what the swap turns into, and not of a plain pair of antisites. The distances that shorten by 0.4 Å or more, to under 3.6 Å, are 1 O–P from 2.45 to 1.54 Å, 1 O–P from 3.61 to 1.57 Å, 1 P–Si from 4.64 to 3.14 Å, 1 O–Si from 3.14 to 2.63 Å, 1 O–P from 4.06 to 3.15 Å, 1 O–Si from 4.51 to 3.23 Å and 11 more, which may include new bonds. In all, 2 O and 1 P move by 0.6 to 2.0 Å.", "The crystal's gap in r²SCAN is 6.69 eV, and the swap leaves 2.0 electrons in it, about 0.7 eV above the valence band, and 2.0 electrons in it, about 1.3 eV above the valence band, and 2.0 electrons in it, about 2.2 eV above the valence band, and 2.0 empty states in it, about 4.2 eV above the valence band. Further empty levels lie down to about 0.2 eV under the conduction band, and further filled levels lie up to about 0.3 eV above the valence band.", "A learned potential (PET-OMat) gave DFT its first guesses. It also pushed the atoms around this pair to look for other minima, and the lowest that it reached in that way led DFT to a higher form. Also relaxed: O3–P (3.58 Å) from a pushed guess, 0.08 eV higher; O5–P (2.91 Å), 0.45 eV higher; O4–P (3.49 Å), 1.28 eV higher; O1–P (3.48 Å), 3.57 eV higher. O3–P (1.51 Å), O4–P (1.51 Å), O5–P (1.53 Å), O2–P (1.57 Å) and O3–P (3.19 Å) don't count, since on relaxing one of the two atoms goes back to its own site. But the exchange of O3–P (1.51 Å) then leaves another defect, with an atom of O 1.3 Å from the nearest O site. That takes only about 6.8 eV, on the relaxation's k-points and with no further check, so the crystal may disorder more easily than its swap suggests. Further pairs were relaxed only with that potential, which puts O5–P (3.25 Å), O4–P (3.38 Å), O2–P (4.16 Å) and 2 more higher, though it can misrank them. The relaxation kept any symmetry that the pair has, which may be all that stops its atoms from going back."]}, "run_times": {"this_property": ["The learned potential PET-OMat, relaxations of a supercell with an antisite pair, 2 runs (108 atoms): 3.9 min (5 defect positions) and 4.2 min (9 defect positions) on 16 vCPUs.", "r²SCAN relaxation in a fixed cell, 14 runs (108 atoms, 6 k-points): from 52 s (6 steps) to 3.8 min (24 steps) on 16 vCPUs, summing to 28 min.", "r²SCAN single point, 25 runs (108 atoms): from 22 s to 1.7 min (both of those: 6 k-points, spin-polarised) on 16 vCPUs, summing to 21 min.", "r²SCAN single point, 2 runs (36 atoms): 40 s (18 k-points) and 50 s (36 k-points) on 4 vCPUs (Intel Xeon).", "Together these used 15 vCPU-hours.", "Its runs, timed or not, include those on the perfect crystal."]}}